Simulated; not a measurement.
{"property": "capture of carriers at a defect's level", "host": "α-Al₂O₃", "formula": "Al2O3", "space_group": "R-3c", "defect": "Ge on a site of Al next to Hf on a site of Al", "symbol": "Ge_Al–Hf_Al", "level": "(+1/0)", "series": ["Capture at the levels of Ge_Al–Hf_Al in α-Al₂O₃", "Capture at the (+1/0) level of Ge_Al in α-Al₂O₃, alone and with a neighbouring defect", "Capture at the (+1/0) level of Hf_Al in α-Al₂O₃, alone and with a neighbouring defect"], "method": "Every value is calculated by DFT, and not measured, in our plane-wave PAW DFT code. Each is under its method's name: the screened hybrid HSE06; DD-r²SCAN, which is r²SCAN with a share of 1/ε∞ = 0.322 of unscreened exact exchange; the middle-range hybrid HISS; or plain r²SCAN, whose gap is too narrow. The cell has 190 sites, on r²SCAN's lattice, with one mean-value k-point and smooth cutoffs centred on 510 eV (HSE06 and HISS) and 540 eV (DD-r²SCAN and r²SCAN). Each charge's start came from a search of many sites, shapes and spins in r²SCAN and HSE06, on an earlier build. HSE06 relaxed those starts. To find two states that a downhill path joins, one charge's structure is then given the other charge and relaxed. Each method relaxed both states at those spins, and followed each along the line through the minima, with closed shells kept unpolarised. Lower electronic states were searched for at both minima's structures, and not at the other points. The points take a looser SCF tolerance than the default, which moved a test's energy by under 0.2 meV. Where the carrier leaves its orbital on the defect, the difference of the two curves is extended as a straight line. Levels have Kumagai and Oba's correction (Phys. Rev. B 89, 195205), and count from that method's own band edges. The ions beyond the cell are added, as a second vibration that a point charge displaces, to the relaxation energies, Huang–Rhys factors, light, barriers and cross-sections. Cross-sections follow Alkauskas, Yan and Van de Walle (Phys. Rev. B 90, 075202), on each method's anharmonic curves. All take HSE06's electron–phonon coupling with the bands within 26 meV of the edge, uncorrected for the cell's charge, and a point charge's Sommerfeld factor at HSE06's harmonic mean mass. That analysis is by our own code. There is no spin–orbit coupling, dispersion term, vibrational entropy or narrowing of the gap by vibrations.", "lab_check": {"result": "This kind missed most of the marks that were set before it was compared with measurements. Only its levels passed. The figures are HSE06's, mostly for Si, Ge and GaN, and no gate oxide or silicon nitride was checked.", "levels": "Passed in HSE06 and DD-r²SCAN, and missed in the other two. 55 of 57 were found, and missed by 0.13 eV on average (10% of the gap), and by up to 0.67. DD-r²SCAN's missed by 0.13, HISS's by 0.18 and r²SCAN's by 0.28. Differences within a host missed by 0.14 eV, which is 90% of their mean size, though those over 0.2 eV had the right sign in 93% of pairs. The only three in oxides (Ga₂O₃ and ZnO) were all about 0.4 eV too shallow (34 to 71% of their depth). HSE06's gaps of GaN and AlN are 8% too narrow, and the other hybrids' 5 to 16% too wide. Oxides' gaps may be further off.", "relaxation_energies": "Missed. 20 were too large by 0.17 eV on average (53% of the measured mean), as an offset and not a factor, and the other hybrids' were larger still. In GaN about 0.07 eV of that comes from how the measured ones are defined. Changes within a host were good to 28%, and those over 0.1 eV had the right sign in 96% of pairs. Ten phonon energies were 37% too low, largely as they leave out the ions beyond the cell.", "light": "Missed. All 16 energies were too low, by 0.45 eV on average (17%; DD-r²SCAN's missed by 12% and HISS's by 11%) and by up to 1.3 in ZnO, though changes over 0.2 eV within a host all had the right sign. Ten widths in GaN were within 11% on average, but their order was unreliable.", "cross_sections": "Missed badly. 30 of 44 got a value. The 16 that release under three times their relaxation energy were off by a median factor of 10, and by up to 10⁵. The other 14 were off by a median factor of about 6,000, and by up to 10¹⁰ or more, nearly all too low, as were all 7 at attractive centres.", "barriers": "Missed. The cross-sections' own had a value for only 11, which missed by 0.02 eV on average, or as much as their size. Of the 16 classical barriers on the curves, 8 were under 0.1 eV, and the rest were 0.12 to 2.3 eV. So a high barrier or a small cross-section here doesn't show that the real capture is slow."}, "known_error": "A random sample, of 69 levels of 25 defects, was repeated in HSE06 in a cell about twice as large, at one k-point. In gaps over 2 eV the levels moved by 0.3% of the gap on average, the relaxation energies by 1.5% of their mean and the barriers by 5% of theirs. In narrower gaps those were 1.3%, 7% and 27%, the last mostly in a few cases. Cross-sections typically moved under twofold, but at worst by over 10⁵ (in Ge). By the later, fuller set of those repeats, about one in nine distances between the minima, and one in seven Huang–Rhys factors, moved by 10% or more. Searching 26 crossings in all coordinates changed their barriers by about 20% of their mean, and lowered 5 by over 0.1 eV. In a small cell, VASP's HSE06 repeated 172 sums of the two relaxation energies to 0.3% of their mean in the wider gaps, and to 0.5% in the narrower. In one more it ended in another electronic state, and was 55% higher. A barrier that rests on an extended curve is rough. Searching 61 defects again, with three times the random moves, found a lower state at 7 of their 183 stable charges (4%).", "definitions": "Q is the mass-weighted distance along the straight line from the higher charge's minimum (x = 0) to the lower's (x = 1). A charge's relaxation energy is its energy at the other's structure above its own minimum. Its phonon energy is from the cell's curvature along Q about that minimum, and its Huang–Rhys factor counts the phonons in its relaxation. A barrier on the curves is the least classical energy at which the two states meet, with the carrier at its band's edge. Tunnelling or a crossing off the line can make a real activation energy far lower, and a repulsive centre's field adds to it. Marcus's is (released − λ)²/4λ, for the mean relaxation energy λ, where the two are within twofold. A capture is inverted if it releases more than the final charge's relaxation energy. Light's energies are vertical ones, between the level and that band's edge. They're given where they lie in the gap and both charges keep the carrier on the defect, and don't show that it glows. A width is at half height, for a Gaussian. It takes one vibration along the line for all those in the cell, and so is narrower than they would give wherever soft and stiff ones both take part. A cross-section is for direct capture by many phonons alone, into one final structure, and is the coefficient over √(3kT/m), with the density-of-states mass. It leaves out capture through excited or hydrogen-like states, other vibrations, Auger capture and light, so a real one can be far larger. The carrier is taken to be in its band, though many oxides trap holes by themselves. A host's atom between the sites, with an empty site beside it, has sometimes just swung aside by about 1 Å, with its bonds whole. A small v is a vacancy.", "notes_with_values_in_HSE06_unless_they_name_another_method": ["Some of these results are doubtful; see the notes after them."], "band_gap_eV": {"HSE06": 8.11, "DD-r²SCAN": 10.15, "HISS": 9.45, "r²SCAN": 7.15}, "level_above_valence_band_eV": {"HSE06": 4.2, "DD-r²SCAN": 5.31, "HISS": 4.82, "r²SCAN": 3.43}, "distance_between_the_minima_u½Å": {"HSE06": 3.25, "DD-r²SCAN": 3.13, "HISS": 3.12, "r²SCAN": 3.14}, "longest_move_of_an_atom_Å": {"HSE06": 0.21, "DD-r²SCAN": 0.2, "HISS": 0.2, "r²SCAN": 0.2}, "part_of_each_relaxation_energy_from_ions_beyond_the_cell_eV": 0.39, "states": [{"charge": 1, "net_spin_μB": 1, "structure_in_HSE06": "One Ge lies on a 6-fold site of Al, with 6 O at 1.83 to 2.35 Å. Those two atoms are 2.79 Å apart.", "relaxation_energy_eV": {"HSE06": 1.61, "DD-r²SCAN": 1.73, "HISS": 1.74, "r²SCAN": 1.53}, "phonon_energy_meV": {"HSE06": 30, "DD-r²SCAN": 33, "HISS": 33, "r²SCAN": 31}, "Huang_Rhys_factor": {"HSE06": 44.0, "DD-r²SCAN": 44.0, "HISS": 44.0, "r²SCAN": 41.0}}, {"charge": 0, "net_spin_μB": 0, "structure_in_HSE06": "One Ge lies on a 6-fold site of Al, with 3 O at 1.86 Å. Those two atoms are 2.56 Å apart.", "relaxation_energy_eV": {"HSE06": 1.86, "DD-r²SCAN": 1.98, "HISS": 1.99, "r²SCAN": 1.77}, "phonon_energy_meV": {"HSE06": 36, "DD-r²SCAN": 39, "HISS": 39, "r²SCAN": 36}, "Huang_Rhys_factor": {"HSE06": 44.0, "DD-r²SCAN": 45.0, "HISS": 45.0, "r²SCAN": 42.0}}], "electron_capture": {"reaction": "Ge_Al–Hf_Al(+1) + e⁻ → Ge_Al–Hf_Al(0)", "centre": "attractive", "energy_released_eV": {"HSE06": 3.92, "DD-r²SCAN": 4.84, "HISS": 4.63, "r²SCAN": 3.72}, "barrier_rests_on_an_extended_curve_in": "DD-r²SCAN and HISS", "Marcus's_barrier_eV": {"HSE06": 0.69, "DD-r²SCAN": 1.21, "HISS": 1.02, "r²SCAN": 0.65}, "emitted_light_eV": {"HSE06": 2.06, "DD-r²SCAN": 2.87, "HISS": 2.63, "r²SCAN": 1.94}, "its_width_at_0_K_eV": {"HSE06": 0.71, "DD-r²SCAN": 0.75, "HISS": 0.75, "r²SCAN": 0.7}, "absorbed_light_that_frees_the_carrier_eV": {"HSE06": 5.53, "DD-r²SCAN": 6.57, "HISS": 6.36, "r²SCAN": 5.24}, "doubts_on_the_cross_section": "An attractive centre often captures much faster through its hydrogen-like states.", "direct_multiphonon_cross_section_at_300_K_cm²": {"HSE06": 1.7e-18, "DD-r²SCAN": 1.6e-22, "HISS": 4.8e-21, "r²SCAN": 3.9e-18}, "its_range_among_the_hybrids_in_decades": 4.0, "in_HSE06": {"coupling_eV_per_u½Å": 0.07, "coupling_taken_at": "Ge_Al–Hf_Al(0)", "Sommerfeld_factor_at_300_K": 10.0, "coefficient_at_300_K_cm³_per_s": 3.1e-11, "cross_section_cm²": {"150 K": 2.7e-19, "450 K": 1e-17}, "its_activation_energy_near_300_K_eV": 0.1}}, "hole_capture": {"reaction": "Ge_Al–Hf_Al(0) + h⁺ → Ge_Al–Hf_Al(+1)", "centre": "neutral", "energy_released_eV": {"HSE06": 4.2, "DD-r²SCAN": 5.31, "HISS": 4.82, "r²SCAN": 3.43}, "barrier_on_the_curves_eV": {"DD-r²SCAN": "over 2.5"}, "Marcus's_barrier_eV": {"HSE06": 0.87, "DD-r²SCAN": 1.61, "HISS": 1.17, "r²SCAN": 0.48}, "emitted_light_eV": {"HSE06": 2.58, "DD-r²SCAN": 3.58, "HISS": 3.08, "r²SCAN": 1.91}, "its_width_at_0_K_eV": {"HSE06": 0.65, "DD-r²SCAN": 0.68, "HISS": 0.68, "r²SCAN": 0.64}, "absorbed_light_that_frees_the_carrier_eV": {"HSE06": 6.06, "DD-r²SCAN": 7.28, "HISS": 6.81, "r²SCAN": 5.21}, "direct_multiphonon_cross_section_at_300_K_cm²": {"HSE06": "under 1e-24", "DD-r²SCAN": "under 1e-24", "HISS": "under 1e-24", "r²SCAN": 4.1e-21}, "in_HSE06": {"coupling_eV_per_u½Å": 0.016, "coupling_taken_at": "Ge_Al–Hf_Al(+1)", "Sommerfeld_factor_at_300_K": 1.0}}, "agreement_between_methods": {"the_level_lies": {"in the gap's upper half": "HSE06, DD-r²SCAN and HISS", "in the gap's lower half": "r²SCAN"}, "the_lower_barrier_on_the_curves_is": {"the electron's": "HSE06, DD-r²SCAN, HISS and r²SCAN"}, "the_electron's_capture_is": {"inverted": "HSE06, DD-r²SCAN, HISS and r²SCAN"}, "the_hole's_capture_is": {"inverted": "HSE06, DD-r²SCAN, HISS and r²SCAN"}, "range_of_λ_among_the_hybrids_as_percent_of_its_mean": 7}, "atoms_in_HSE06": {"orbital_that_takes_the_carrier": "By Löwdin's projections at x = 0.5 and one k-point, which can make like atoms differ, it has 38% on Ge1 (mostly s), 10% on Hf1 (mostly d), 10% on O7 (mostly p), 10% on O9 (mostly p) and 10% on O8 (mostly p), and 1% on the half of the atoms that is furthest from the defect.", "columns": "atom | place at x = 0, in Å from the defect's middle | move to x = 1, in Å | moments at x = 0 and 1, in μB | Bader charges likewise", "nearest_atoms": ["Ge1 | 0.00 0.00 1.39 | 0.00 0.00 -0.01 | 0.36 0.00 | 1.94 1.49", "Hf1 | 0.00 0.00 -1.39 | 0.00 0.00 0.21 | 0.04 0.00 | 2.73 2.62", "O4 | -0.99 1.47 -2.38 | -0.01 -0.02 0.01 | 0.00 0.00 | -1.62 -1.64", "O5 | -0.78 -1.59 -2.38 | 0.03 0.00 0.01 | 0.00 0.00 | -1.62 -1.64", "O6 | 1.77 0.12 -2.38 | -0.01 0.02 0.01 | 0.00 0.00 | -1.62 -1.64", "O7 | -1.70 0.01 -0.22 | -0.14 -0.04 -0.11 | 0.11 0.00 | -1.57 -1.59", "O8 | 0.86 1.47 -0.22 | 0.03 0.14 -0.11 | 0.11 0.00 | -1.57 -1.59", "O9 | 0.85 -1.48 -0.22 | 0.11 -0.10 -0.11 | 0.11 0.00 | -1.57 -1.59", "Al1 | -2.50 1.44 -1.03 | -0.01 0.00 -0.04 | 0.01 0.00 | 2.59 2.59", "Al2 | 2.50 1.45 -1.03 | 0.00 0.01 -0.04 | 0.01 0.00 | 2.59 2.59", "Al3 | 0.01 -2.89 -1.03 | 0.01 -0.01 -0.04 | 0.01 0.00 | 2.59 2.59"]}, "curves_in_HSE06": {"columns": "x | Q in u½Å | the cell's energy in eV above its own minimum, of Ge_Al–Hf_Al(+1) | of Ge_Al–Hf_Al(0). Brackets mark a point that the curve leaves out, as one charge's electrons are changing their state there or before it, and a dash one that wasn't obtained.", "points": ["-1.56 | -5.08 | 2.574 | –", "-1.13 | -3.68 | 1.390 | (5.163)", "-0.73 | -2.38 | 0.593 | 3.850", "-0.35 | -1.12 | 0.135 | 2.515", "0.00 | 0.00 | 0.000 | 1.467", "0.25 | 0.81 | 0.073 | 0.854", "0.50 | 1.63 | 0.296 | 0.392", "0.75 | 2.44 | 0.675 | 0.101", "1.00 | 3.25 | 1.216 | 0.000", "1.30 | 4.22 | 2.076 | 0.150", "1.59 | 5.18 | 3.161 | 0.611", "1.89 | 6.14 | 4.493 | 1.409", "2.19 | 7.13 | 6.124 | 2.610"]}, "host_crystal": {"primitive_cell_Å": ["-4.7596 0.0000 0.0000", "2.3798 -4.1219 0.0000", "-2.3798 1.3740 4.3321"], "supercell_matrix": [[-2, -3, -1], [0, 2, -1], [3, 0, -1]], "nearest_image_Å": 12.7, "means_over_directions_in_r²SCAN": {"optical_permittivity": 3.1, "static_permittivity": 10.1, "mean_longitudinal_optical_phonon_meV": 108}, "masses_of_one_band_and_valley_in_HSE06": {"electron": {"density_of_states": 0.38, "harmonic_mean": 0.38}, "hole": {"density_of_states": 2.1, "harmonic_mean": 0.9}}}, "notes_on_the_results": {"notes_with_values_in_HSE06_unless_they_name_another_method": ["Ge_Al–Hf_Al(+1) is never the lowest charge (a negative U), by at least 0.52 eV: +2 and 0 are equal at 4.71 eV from the valence band's edge."]}, "run_times": ["HSE06 relaxation and search for lower electronic states in our DFT code, 3 runs (190 atoms): 20 to 26 s each on one H100.", "HSE06 in our DFT code: both charges' relaxations, the points of both curves, and the searches for lower electronic states (190 atoms): 147 s on one H100.", "HSE06 relaxation of the perfect supercell, and band edges in the primitive cell, in our DFT code (190 atoms): 22 s on one H200.", "HSE06 electron–phonon couplings with the band edges in our DFT code (190 atoms): 106 s on one H100.", "DD-r²SCAN in our DFT code: both charges' relaxations, the points of both curves, and the searches for lower electronic states (190 atoms): 196 s on one H100.", "DD-r²SCAN relaxation of the perfect supercell, and band edges in the primitive cell, in our DFT code (190 atoms): 14 s on one H200.", "HISS in our DFT code: both charges' relaxations, the points of both curves, and the searches for lower electronic states (190 atoms): 259 s on one H100.", "HISS relaxation of the perfect supercell, and band edges in the primitive cell, in our DFT code (190 atoms): 28 s on one H200.", "r²SCAN in our DFT code: both charges' relaxations, the points of both curves, and the searches for lower electronic states (190 atoms): 868 s on 32 vCPUs (AMD EPYC 9755).", "r²SCAN relaxation of the perfect supercell, and band edges in the primitive cell, in our DFT code (190 atoms): 12 s on 32 vCPUs (AMD EPYC)."]}